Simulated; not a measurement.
{"conductor": "RuAl (CsCl type)", "boundary": "Σ7 (321)[-111] symmetric tilt boundary", "disorientation_deg": 38.2, "guest": "B as an interstitial", "series": ["The resistance that guests add to the Σ7 (321)[-111] symmetric tilt boundary of RuAl (CsCl type)", "The resistance that B adds to conductors' grain boundaries"], "method": "Landauer transmission at zero bias between two semi-infinite perfect crystals, from plane-wave PAW DFT in our DFT code, in r²SCAN, PBEsol and LAK (the meta-GGA of Lebeda, Aschebrock and Kümmel), all on one structure. The junction's potential comes from a slab of 123 atoms, with about 15 Å or more of each crystal, k-points that span 38 Å or more, a Gaussian smearing of 0.1 eV and no search for lower electronic states. Each crystal's potential comes from a bulk run of its own. The plane waves fade out smoothly around 450 eV in r²SCAN, 360 eV in PBEsol and 570 eV in LAK. The conductance per area, G, is averaged over the electrons' energies at 300 K, with the atoms at rest, and is summed over 487 inequivalent k-points in r²SCAN, which the program refined. With G₁ and G₂ the perfect crystals' ballistic conductances, the specific resistance is 1/G − (1/G₁ + 1/G₂)/2, a formula that takes the arriving electrons' directions to be randomised. 1 fΩ m² is 10⁻¹⁵ Ω m². Those sizes and methods are of the cell with 3.0 guests per nm². The clean boundary has the same cutoffs, in its own repeat.", "structure_found_by": "The clean boundary is flat, ordered and at 0 K. 764 trials on interatomic potentials, ranked by the learned potential PET-MAD, proposed its forms, at the crystal's own composition. r²SCAN relaxed the best in a periodic bicrystal, whose boundaries are about 12 Å apart, and this is the lowest that ended soundly, or the simplest that ties with it. It was then set between two perfect crystals at r²SCAN's lattice, which were held at the offset of that bicrystal's grains, and r²SCAN relaxed the 19 Å between them again, in a slab with about 7 Å or more of each. At 1.0 guests per nm², a learned potential proposed the guest's sites, r²SCAN relaxed 7 of them, and the lowest sound one was taken. Each denser cell starts from that site in a smaller repeat, with no new search, so it needn't be the lowest form at its coverage, and whether it would form wasn't calculated. Every cell was relaxed as a bicrystal with guests at one of its two boundaries, whose grains could part and slide, and then between perfect crystals as the clean one was. The guests are an ordered array, and not a random one. The dilute guest had no moment over 0.1 μB, so no cell has spin.", "tests": "On 15 ordered grain boundaries in 11 conductors, 25 Å of each crystal in the slab changed the resistance by at most 0.5%. Relaxing a region about 10 Å thicker around each of those boundaries changed its resistance by at most 2%. As a second code, SIESTA with TBtrans repeated 200 of our smaller ordered boundaries in PBEsol, on the same structures and by the same formula. Of those, 95 had a guest, and 183 were drawn at random. It gave no result on 2 more. Our DFT code's whole resistance differed from SIESTA's by a median 1.3%, and by at most 20%. In seven null tests, in which the guest was the host's own atom in a shaken supercell, the resistance came within 1.5% of the clean boundary's, and our margin for a real change is twice that. Without the refined run, what the guests add in the main method moved by a median 0.2% of the clean boundary's resistance, and by at most 3%, in 51 cells of 19 cases. A null test at copper's coherent twin was then 3.6% off, so without that run the margin is 7% at a boundary that reflects under a tenth.", "lab_check": "We found no usable measurement of what a known amount of an impurity adds to a boundary's resistance. On elemental metals' clean boundaries this method missed its lab check, as in earlier studies, since real polycrystals resisted up to several times as much.", "the_dilute_site": {"about": "In r²SCAN, PBEsol and RPBE, on r²SCAN's structures, scaled to each method's lattice, at a fixed length and at 0 K. A negative energy favours the boundary over the guest's lowest such site in the bulk. In 20 tests, twice the area moved such an energy by about 0.04 eV on average (3 to 6% of the mean size), and by 0.2 eV at most. The lab check above isn't of these energies.", "sort": "an added atom", "distance_from_the_boundary's_plane_A": 1.11, "segregation_energy_eV": {"r²SCAN": -1.48, "PBEsol": -1.49, "RPBE": -1.31}}, "by_coverage": [{"guests_per_nm2": 1.0, "guests'_spacing_along_their_rows_and_between_those_A": [9.4, 10.6], "doubts": ["Some of these results are doubtful; see the notes after them."], "results": {"r²SCAN": {"specific_resistance_fOhm_m2": 1.14, "conductance_per_fOhm_m2": 0.5346, "perfect_crystal's_ballistic_conductance_per_fOhm_m2": 1.37, "percent_of_channels_reflected": 60.9, "program's_estimate_of_the_k_sum's_error_in_the_conductance_percent": 0.8}, "PBEsol": {"specific_resistance_fOhm_m2": 1.09, "conductance_per_fOhm_m2": 0.5487, "perfect_crystal's_ballistic_conductance_per_fOhm_m2": 1.37, "percent_of_channels_reflected": 59.9, "program's_estimate_of_the_k_sum's_error_in_the_conductance_percent": 0.8}, "LAK": {"specific_resistance_fOhm_m2": 1.2, "conductance_per_fOhm_m2": 0.5174, "perfect_crystal's_ballistic_conductance_per_fOhm_m2": 1.36, "percent_of_channels_reflected": 62.1, "program's_estimate_of_the_k_sum's_error_in_the_conductance_percent": 0.7}}, "clean_boundary's_specific_resistance_fOhm_m2": {"r²SCAN": 1.12, "PBEsol": 1.07, "LAK": 1.18}, "added_resistance_fOhm_m2": {"r²SCAN": 0.02, "PBEsol": 0.02, "LAK": 0.02}, "added_as_percent_of_the_clean": {"r²SCAN": 2, "PBEsol": 2, "LAK": 2}, "agreement": "The change is within our margin of 3% in every method.", "in_r²SCAN": {"guest's_neighbours_within_1.25_times_its_shortest_bonds_A": {"Al": [2.14, 2.25, 2.47], "Ru": [2.14, 2.15, 2.3, 2.31, 2.47]}, "widening_over_the_clean_boundary_A": 0.08, "grains'_slide_from_the_start_A": 0.22, "largest_change_in_a_distance_under_3.5_A_from_the_start_A": 0.19, "guest's_Bader_charge_e": -0.9}, "notes_on_the_results": {"doubts": ["In r²SCAN and PBEsol and LAK this cell or the clean one lacks the second, refined self-consistent run, so their difference is less sure."]}}, {"guests_per_nm2": 3.0, "guests'_spacing_along_their_rows_and_between_those_A": [5.2, 6.5], "doubts": ["Some of these results are doubtful; see the notes after them."], "results": {"r²SCAN": {"specific_resistance_fOhm_m2": 1.29, "conductance_per_fOhm_m2": 0.4944, "perfect_crystal's_ballistic_conductance_per_fOhm_m2": 1.37, "percent_of_channels_reflected": 63.9, "program's_estimate_of_the_k_sum's_error_in_the_conductance_percent": 0.7}, "PBEsol": {"specific_resistance_fOhm_m2": 1.22, "conductance_per_fOhm_m2": 0.5131, "perfect_crystal's_ballistic_conductance_per_fOhm_m2": 1.37, "percent_of_channels_reflected": 62.5, "program's_estimate_of_the_k_sum's_error_in_the_conductance_percent": 0.8}, "LAK": {"specific_resistance_fOhm_m2": 1.37, "conductance_per_fOhm_m2": 0.4746, "perfect_crystal's_ballistic_conductance_per_fOhm_m2": 1.36, "percent_of_channels_reflected": 65.2, "program's_estimate_of_the_k_sum's_error_in_the_conductance_percent": 0.8}}, "clean_boundary's_specific_resistance_fOhm_m2": {"r²SCAN": 1.12, "PBEsol": 1.07, "LAK": 1.18}, "added_resistance_fOhm_m2": {"r²SCAN": 0.17, "PBEsol": 0.15, "LAK": 0.19}, "added_as_percent_of_the_clean": {"r²SCAN": 15, "PBEsol": 14, "LAK": 16}, "agreement": "All 3 methods with a value have it raise the resistance, by 14% to 16%.", "in_r²SCAN": {"guest's_neighbours_within_1.25_times_its_shortest_bonds_A": {"Ru": [2.14, 2.18, 2.29, 2.33, 2.44], "Al": [2.18, 2.28, 2.38]}, "widening_over_the_clean_boundary_A": 0.19, "grains'_slide_from_the_start_A": 0.58, "largest_change_in_a_distance_under_3.5_A_from_the_start_A": 0.55, "guest's_Bader_charge_e": -0.91}, "notes_on_the_results": {"doubts": ["From its start at the searched site the grains slid by 0.6 Å, and neighbours' distances changed by up to 0.6 Å. So the boundary has changed its form, and the added resistance includes that.", "In r²SCAN and PBEsol and LAK this cell or the clean one lacks the second, refined self-consistent run, so their difference is less sure."]}}], "the_boundary": {"about": "In r²SCAN, for the clean boundary in the periodic bicrystal. A bond joins unlike atoms within 3.23 Å. An atom is disturbed if its neighbours lie, as a root mean square, over a tenth of the shortest bond from their places in either grain.", "lattice_constants_A": [2.983, 2.983, 2.983], "energy_J_m2": 1.542, "excess_volume_A3_per_A2": 0.24, "repeat's_area_A2": 33.3, "the_boundary's_plane_is": "no mirror or glide plane", "disturbed_atoms_per_nm2": 36.0, "net_bonds_missing_per_nm2": 9.0, "shortest_distances_A": {"bicrystal": {"Al–Al": 2.7, "Al–Ru": 2.43, "Ru–Ru": 2.59}, "bulk": {"Al–Al": 2.98, "Al–Ru": 2.58, "Ru–Ru": 2.98}}}, "structure_at_3.0_guests_per_nm2": {"guest's_place_among_the_atoms_between_counted_from_0": 24, "repeat_in_the_plane_A": [[5.1668, 0.0, 0.0], [1.7223, 6.4441, 0.0]], "lower_crystal": {"fills_the_heights_below_A": 3.225, "vectors_A": [[-5.1668, 0.0, 0.0], [-1.7223, -6.4441, 0.0], [1.7223, 2.3015, 0.7972]], "atoms_A": [["Ru", 3.411, 6.101, 3.624], ["Al", 4.272, 6.561, 6.015]]}, "atoms_between_A": [["Al", 5.99, 6.102, 3.621], ["Ru", 3.409, 6.1, 3.624], ["Al", 0.83, 1.964, 4.428], ["Ru", 3.41, 1.959, 4.419], ["Al", 2.544, 4.257, 5.221], ["Ru", 5.129, 4.266, 5.218], ["Al", 2.54, 0.124, 6.017], ["Ru", 5.125, 0.121, 6.009], ["Al", 4.26, 2.42, 6.803], ["Ru", 1.676, 2.427, 6.828], ["Ru", 3.408, 4.717, 7.606], ["Al", 5.995, 4.736, 7.615], ["Ru", 3.406, 0.586, 8.4], ["Al", 0.823, 0.569, 8.401], ["Ru", 5.125, 2.876, 9.195], ["Al", 2.567, 2.914, 9.232], ["Al", 4.269, 5.171, 9.982], ["Ru", 1.704, 5.188, 10.009], ["Al", 4.295, 1.034, 10.761], ["Ru", 1.762, 1.085, 10.773], ["Al", 5.859, 3.248, 11.508], ["Ru", 3.295, 3.34, 11.851], ["Al", 2.676, 5.807, 12.273], ["Ru", 5.231, 5.539, 12.398], ["B", 1.509, 4.045, 13.364], ["Ru", 1.781, 1.73, 13.456], ["Al", 4.343, 1.546, 13.557], ["Ru", 1.82, 5.853, 14.537], ["Al", 4.339, 5.984, 14.632], ["Ru", 5.311, 3.605, 14.952], ["Al", 2.749, 3.557, 15.219], ["Ru", 3.576, 1.349, 16.011], ["Al", 0.986, 1.341, 16.016], ["Ru", 3.511, 5.432, 16.849], ["Al", 6.071, 5.417, 16.855], ["Al", 4.409, 3.163, 17.599], ["Ru", 1.801, 3.152, 17.591], ["Ru", 5.232, 0.849, 18.397], ["Al", 2.653, 0.855, 18.406], ["Al", 2.646, 4.988, 19.221], ["Ru", 5.234, 4.991, 19.223], ["Al", 0.934, 2.685, 19.986], ["Ru", 3.515, 2.691, 19.999], ["Al", 4.385, 0.394, 20.795], ["Ru", 1.8, 0.386, 20.804], ["Al", 4.378, 4.527, 21.601], ["Ru", 1.799, 4.525, 21.603]], "upper_crystal": {"fills_the_heights_above_A": 21.996, "vectors_A": [[5.1668, 0.0, 0.0], [1.7223, 6.4441, 0.0], [-1.7223, -2.3015, 0.7972]], "atoms_A": [["Ru", 3.524, 1.306, 16.016], ["Al", 2.663, 0.846, 18.408]]}}, "run_times": ["r²SCAN relaxation between two leads, in our DFT code (82 atoms): 14 s on one H200.", "r²SCAN relaxation of a bicrystal and its third vector, in our DFT code, 2 runs (180 to 181 atoms): 147 to 162 s each on 32 vCPUs (AMD EPYC).", "r²SCAN relaxation between two leads, in our DFT code (247 atoms): 23 s on one H100.", "r²SCAN transmission in our DFT code, 2 runs (123 to 367 atoms): 80 to 473 s each on one H100.", "PBEsol transmission in our DFT code, 2 runs (123 to 367 atoms): 62 to 396 s each on one H100.", "LAK transmission in our DFT code, 2 runs (123 to 367 atoms): 79 to 555 s each on one H100.", "r²SCAN transmission in our DFT code (122 atoms): 1,322 s on 32 vCPUs (Intel Xeon).", "PBEsol transmission in our DFT code (122 atoms): 525 s on 32 vCPUs (AMD EPYC).", "LAK transmission in our DFT code (122 atoms): 1,176 s on 32 vCPUs (Intel Xeon).", "r²SCAN relaxation of a bicrystal and its third vector, in our DFT code, 2 runs (60 to 61 atoms): 143 to 260 s each on 16 vCPUs (AMD EPYC, AMD EPYC 9755).", "r²SCAN relaxation between two leads, in our DFT code (83 atoms): 289 s on 32 vCPUs (Intel Xeon)."]}